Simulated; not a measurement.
{"fragment": "Al(Me-amd)(CH3)", "formula": "AlC5H12N2", "abbreviations": {"Me-amd": "N,N'-dimethylacetamidinate, C4H9N2"}, "face": "θ-CuAl₂(101)", "about": "Part of a network of reactions for the thermal atomic layer deposition of CuAl2 on itself. The slab was cut from the crystal at rev-vdW-DF2's lattice (a = 6.044, c = 4.870 Å), and is 6.3 Å thick, with its lowest 42% of atoms held and Al and Cu outermost. In rev-vdW-DF2 its surface energy is 20% above that of the lowest face that was tried, (001), at chemical potentials midway between those of the film's equilibria with its two neighbouring solids. In rev-vdW-DF2's tests of this slab with Cl, CO and an adatom, a finer k-mesh than the energies' moved an energy of adsorption by up to 0.03 eV (2.5%), a wider cell (where the site was the same) by 0.01 eV (1.1%), and more held layers by 0.11 eV (10.4%), where the percentages are of those energies' mean size. By rev-vdW-DF2's static energies this ending would take up more Al even at the film's Al-poor limit, so a lone fragment here binds to a face that would probably be partly covered. The film is taken to be this form of the crystal, though it may grow in another, or be amorphous.", "method": "Plane-wave PAW DFT. rev-vdW-DF2 made the structures and vibrations, from starts that learned potentials proposed, and r²SCAN+rVV10, optB88-vdW and RPBE are single points on those structures. optB88-vdW is close kin to rev-vdW-DF2, so their agreement shows little, and RPBE has no dispersion, so it binds large fragments too weakly. A star marks what is adsorbed. Each fragment is alone in its cell on a clean face, where a film that grows is crowded and rough. Energies are electronic, with no zero-point energy unless they say so. The slab is Al48Cu24, with its lowest 30 atoms held, in a cell of 1.41 nm² by 25 Å, with a dipole correction. Its k-mesh is 2×2 shifted for structures and 3×3 shifted for energies, which are extrapolated from a Gaussian smearing of 0.2 eV. Each energy had a search for lower electronic states. rev-vdW-DF2's also tested for a magnet, and the other methods have spin only where it found one. Free molecules and solids were relaxed in rev-vdW-DF2 too, in cells and meshes of their own, and each method has one cutoff for them and the slab. Atoms count as bonded within 1.22 times the sum of their covalent radii plus 0.1 Å, and hollows of different stacking aren't told apart. Wavenumbers are with the slab held still, so by the reduced mass the stretch of a bond to one of its atoms is too low, by up to about half where that atom is much the lighter.", "search": "The learned potential PET-MAD relaxed 112 starts, which were made by docking it at random sites. It then tried 96 changes to the lowest. Another learned potential relaxed 144 more starts. DFT relaxed 5 of the proposed structures.", "known_errors": ["Against 9 binding energies of H, O and small molecules on Ru, Rh and Ir, derived from measurements, the mean absolute error was 0.33 eV (29% of the mean size) in rev-vdW-DF2, 0.49 (43%) in r²SCAN+rVV10, 0.33 (29%) in optB88-vdW and 0.29 (25%) in RPBE. In rev-vdW-DF2, all of them were too strong. RPBE's error is mostly that of NH₃ and two alkanes, which it binds too weakly or not at all. In rev-vdW-DF2, 7 differences between them of over 0.2 eV (0.61 on average) were 25% off, and 100% had the right sign. So rev-vdW-DF2 missed our pass mark (0.2 eV and 25%, with differences under 50% off and 85% right in sign). Trends between faces are barely tested. No measured case had a halogen, a precursor or a large ligand, or was on Mo or a compound.", "In all 26 whole reactions that were checked against tabulated enthalpies (of metal halides, carbonyls and RuO₄), all four methods put the way from the gaseous precursor to the film too far uphill, by a mean 1.6 to 1.9 eV a molecule (47% to 57% of the mean size). Their spread doesn't show this error, and how it's shared among the steps is unknown.", "A random 75 early fragments were searched again, about three times as hard and from another seed. In rev-vdW-DF2 that found a state over 0.1 eV lower (3% of a mean formation energy) in 6 of them, by at most 0.8 eV. The larger ones among them had had about 50 to 65 starts on PET-MAD, where later ones have 112."], "first_starts_that_became_something_else_on_PET-MAD": {"Al(Me-amd)* + CH3*": 2}, "formation_energy_eV": {"reaction": "Al(solid) + 5 CH4(g) + 2 NH3(g) → Al(Me-amd)(CH3)* + 7 H2(g)", "rev-vdW-DF2": 2.78, "r²SCAN+rVV10": 3.12, "optB88-vdW": 2.48, "RPBE": 4.91, "range": "2.43 eV, 73% of their mean size (0.64 eV without RPBE)", "signs": "agree"}, "in_rev-vdW-DF2": {"bonded": "Al to 1 Al and 1 Cu; N to 1 Al", "bonds_to_the_slab_Å": {"Al1–Cu(s)": [2.37], "Al1–Al(s)": [2.91], "N16–Al(s)": [2.07]}, "own_bonds_Å": {"Al1–C2": 1.96, "Al1–N10": 1.97, "C6–N10": 1.45, "Al1–C11": 2.46, "N10–C11": 1.31, "C11–C12": 1.49, "Al1–N16": 2.07, "C11–N16": 1.4, "N16–C17": 1.48}, "bader_charge_e": 0.39, "bader_charges_e": {"Al1": 2.1, "C2": -0.72, "C6": 0.33, "N10": -1.34, "C11": 0.94, "C12": 0.0, "N16": -1.46, "C17": 0.3}, "work_function_eV": {"clean": 4.6, "with_it": 3.56}, "d_band_centre_of_the_bonded_atoms_when_clean_eV": -3.3, "largest_move_of_a_slab_atom_Å": 0.11, "poses_and_their_eV_above_it_on_the_structures_mesh": [["Al to 1 Al and 1 Cu; N to 1 Al", 0.0], ["Al to 1 Al and 1 Cu; N to 1 Al", 0.04], ["Al to 1 Al and 1 Cu; N to 1 Al", 0.15], ["Al to 2 Al and 1 Cu; N to 1 Al", 0.2], ["Al to 2 Al and 1 Cu; N to 1 Al (×2); C to 1 Al and 1 Cu", 0.2]], "structure_Å": "Al1 0.00 0.00 1.93; C2 0.54 1.32 3.28; H3 1.24 2.06 2.86; H4 1.03 0.84 4.14; H5 -0.34 1.87 3.66; C6 -2.20 -1.99 3.20; H7 -2.58 -2.83 2.59; H8 -2.90 -1.16 3.09; H9 -2.17 -2.30 4.26; N10 -0.88 -1.56 2.75; C11 0.16 -2.35 2.64; C12 0.27 -3.77 3.09; H13 -0.71 -4.19 3.36; H14 0.94 -3.85 3.96; H15 0.71 -4.38 2.28; N16 1.20 -1.69 1.98; C17 2.56 -1.88 2.51; H18 2.91 -2.92 2.42; H19 2.60 -1.57 3.57; H20 3.25 -1.24 1.94; Cu(s) -0.60 -0.02 -0.37; Al(s) 1.02 -1.86 -0.07"}, "run_times": ["a search for a fragment's poses with the learned potential PET-MAD (92 atoms): 867 s on 16 vCPUs (Intel Xeon).", "relaxations with a learned potential, and not DFT (92 atoms): 11 s on one shared H100.", "rev-vdW-DF2 relaxation of a slab, 6 runs (72 to 92 atoms): 53 to 655 s each on 16 vCPUs (AMD EPYC, Intel Xeon).", "rev-vdW-DF2 single point on a slab, with a search for lower electronic states, 3 runs (72 to 92 atoms): 18 to 295 s each on 16 vCPUs (AMD EPYC, Intel Xeon).", "r²SCAN+rVV10 single point on a slab, with a search for lower electronic states, 2 runs (72 to 92 atoms): 145 to 322 s each on 16 vCPUs (AMD EPYC, Intel Xeon).", "optB88-vdW single point on a slab, with a search for lower electronic states, 2 runs (72 to 92 atoms): 32 to 64 s each on 16 vCPUs (Intel Xeon).", "RPBE single point on a slab, with a search for lower electronic states, 2 runs (72 to 92 atoms): 27 to 41 s each on 16 vCPUs (AMD EPYC).", "rev-vdW-DF2 force constants of an adsorbate by finite differences in the DFT code, 4 runs (92 atoms): 395 to 777 s each on 16 vCPUs (AMD EPYC, Intel Xeon)."]}